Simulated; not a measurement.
{"material": "amorphous Sn₆₈In₁₈W₈Zn₆ oxide", "nominal_atomic_percent": {"In": 6.14, "O": 65.87, "Sn": 23.21, "W": 2.73, "Zn": 2.05}, "how_its_cells_were_made": "The learned potential PET-MAD-S 1.6 cooled 6 melts of about 99 atoms (starting temperature 3200 to 3600 K) at 70 to 79 K/ps, with its pressure corrected to DFT's, to 45% of their starting temperature, and then to 300 K in a few ps. VASP, in r²SCAN+rVV10 without spin, then relaxed each glass's atoms and volume at 0 K. Springs kept the hot anions from pairing. So fast a quench leaves more disorder than a real glass has, and the composition may really crystallise or unmix.", "cell": "Number 1 of 6. One cell's values scatter about the glass's.", "atoms_in_the_cell": {"In": 6, "O": 66, "Sn": 23, "W": 3, "Zn": 2}, "structure": {"method": "A learned potential's quench, last relaxed in r²SCAN+rVV10 by our DFT code.", "cubic_cell_side_angstrom": 10.927, "positions_angstrom": {"In": [[10.52, 1.2, 7.49], [9.01, 6.12, 1.27], [8.71, 0.58, 2.66], [5.93, 6.89, 0.31], [0.58, 9.08, 2.08], [3.49, 7.97, 3.58]], "O": [[7.11, 2.09, 5.34], [10.28, 10.27, 3.25], [10.04, 2.77, 6.16], [6.51, 0.35, 9.63], [2.78, 8.67, 10.0], [4.77, 9.05, 4.91], [7.3, 9.99, 2.12], [10.72, 8.17, 5.11], [1.91, 9.45, 3.94], [8.77, 6.89, 7.5], [0.59, 10.29, 7.01], [9.46, 4.98, 2.93], [4.09, 1.38, 4.6], [1.35, 2.49, 10.66], [1.5, 2.07, 7.57], [10.58, 4.23, 0.81], [2.05, 6.41, 3.2], [7.94, 9.27, 6.52], [5.42, 8.86, 8.3], [10.02, 1.51, 9.54], [7.73, 7.55, 4.11], [3.96, 6.28, 10.91], [8.32, 9.25, 9.34], [4.21, 2.93, 10.69], [10.44, 9.84, 0.35], [6.12, 7.1, 6.54], [7.81, 3.62, 9.91], [10.29, 4.35, 8.37], [0.97, 3.71, 3.4], [2.33, 4.1, 8.9], [7.19, 10.76, 4.35], [4.78, 5.28, 8.23], [9.49, 0.28, 5.62], [0.09, 7.23, 1.25], [6.68, 4.6, 4.6], [2.9, 1.97, 2.1], [2.74, 7.35, 7.66], [5.39, 7.49, 2.69], [8.99, 2.58, 3.51], [7.42, 4.38, 7.11], [5.99, 0.1, 6.78], [10.51, 1.72, 1.72], [8.24, 0.76, 0.53], [2.61, 4.49, 1.31], [1.45, 0.2, 9.41], [3.35, 9.93, 7.28], [3.91, 0.38, 10.15], [2.67, 8.25, 1.63], [9.66, 5.3, 5.49], [1.4, 6.08, 10.16], [4.31, 10.22, 2.42], [4.06, 1.7, 7.81], [8.26, 1.17, 7.65], [3.92, 6.39, 5.27], [1.95, 4.01, 5.86], [5.52, 8.96, 0.14], [1.83, 10.76, 1.4], [8.32, 8.05, 0.67], [1.57, 0.97, 4.8], [4.51, 3.57, 5.82], [7.01, 5.57, 1.46], [6.94, 6.54, 9.39], [4.2, 4.25, 3.28], [5.59, 2.58, 2.22], [9.55, 6.1, 10.16], [0.14, 8.2, 8.71]], "Sn": [[9.11, 7.23, 5.55], [2.82, 0.31, 3.32], [1.73, 9.32, 8.43], [2.74, 2.01, 9.3], [5.6, 5.14, 6.48], [2.86, 2.11, 6.12], [5.54, 2.8, 4.23], [0.25, 10.14, 5.07], [6.37, 9.06, 3.58], [4.89, 10.84, 8.44], [8.38, 5.16, 8.76], [9.9, 8.15, 10.23], [2.71, 4.99, 4.36], [3.18, 5.95, 9.07], [2.09, 6.43, 1.09], [7.32, 9.88, 0.13], [3.6, 9.75, 0.51], [7.24, 8.07, 8.08], [0.55, 4.25, 9.94], [4.32, 8.14, 6.68], [8.01, 1.71, 9.66], [0.33, 0.73, 0.07], [8.46, 3.64, 5.4]], "W": [[10.41, 3.47, 2.51], [3.95, 3.23, 1.49], [7.67, 0.16, 6.14]], "Zn": [[0.19, 4.29, 6.58], [6.61, 6.01, 3.28]]}}, "density": {"method": "The volume that VASP's r²SCAN+rVV10 gave after the learned potential's quench.", "known_error": "It was 4% from the measured density (root mean square) in 45 oxide glasses and dense films.", "g_per_cm3": 6.56}, "thermal_conductivity": {"method": "Calculated by the harmonic theory of Allen and Feldman, in r²SCAN+rVV10 without spin, by our plane-wave PAW DFT code. That relaxed the cell's atoms again at its volume, to 0.003 eV/Å, and found its force constants by perturbation theory, at 500 eV and Γ. They were interpolated to 4×4×4 wavevectors, with the long-ranged forces of the Born charges. A mode's diffusivity sums its couplings to the others by the heat flux, and we gave that sum's delta function a Gaussian's standard deviation of 1.1 meV, which is four spacings of the lower half of the modes. The modes have Bose–Einstein statistics, and the structure is frozen at every temperature. Anharmonicity, the long free paths of sound waves, any electrons' heat and a film's interfaces are left out.", "known_error": "It usually reads low, and it failed its check on films. For about 55 bulk oxide glasses at room temperature, it gave a median 0.8 of the measured value, and 0.65 to 1.1 for eight in ten. About a quarter of those were measured as diffusivities, which we multiplied by our own heat capacities. For 19 oxide and nitride films the median was 0.8 too, but that range was 0.5 to 1.6, and it predicted the changes between one laboratory's films no better than assuming none. In–Zn and In–Ga–Zn oxides read 0.45 to 0.75, and no oxide of Hf or Zr could be checked. Other temperatures are nearly unchecked, and the cold values can be much lower still, as Si₃N₄'s was at 100 K.", "at_300_k_w_per_m_k": 0.741, "along_x_y_and_z_at_300_k_w_per_m_k": [0.678, 0.72, 0.826], "by_temperature_w_per_m_k": {"100 K": 0.409, "150 K": 0.539, "200 K": 0.631, "250 K": 0.696, "300 K": 0.741, "400 K": 0.798, "500 K": 0.829, "600 K": 0.848}}, "dielectric_response": {"method": "Perturbation theory in r²SCAN+rVV10 by our DFT code, on a shifted 2×2×2 mesh, with the ions' part from the harmonic modes at Γ. One soft mode can dominate that part in a cell.", "known_error": "These weren't themselves checked against measurements. In 356 oxide cells both constants were a median 2% above those of a method in VASP, whose static constant erred by about 25% against measured oxides. That one was 1.6 to 1.8 times too high for five of nine films with much La or Zr, and only 0.4 to 0.6 of the four highest measured constants, those of Nb₂O₅, SrTa₂O₆, LaLuO₃ and a bismuth borate.", "electronic_dielectric_constant": 4.26, "static_dielectric_constant": 18.2, "mean_born_charges_e": {"In": 3.38, "O": -2.09, "Sn": 4.17, "W": 5.9, "Zn": 2.19}}, "run_times": ["r²SCAN+rVV10 relaxation, perturbation theory with a field and Allen–Feldman sums in our DFT code (100 atoms): 748 s on 16 vCPUs (AMD EPYC)."]}